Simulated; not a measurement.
{"formula": "FrAlS2", "space_group": "C2/c", "property": "refractive index and optical absorption", "method": {"name": "r²SCAN+rVV10 by independent particles, moved to HSE06's gap, without excitons, local fields, phonons or spin–orbit coupling", "program": "dft", "known_error": "In our tests on 54 crystals with direct gaps over 1.2 eV, it missed the refractive index measured below the gap by 3% on average, while Abbe numbers were about a quarter too high, and absorption near the edge was often only half the measured."}, "notes": ["The remaining notes are on the crystal's structure and ground state.", "Nearly all the compounds of Fr from which the hull is built are copies of like elements' compounds, so a missing competing phase is likelier than usual.", "The gap in r²SCAN+rVV10 is typically 20 to 30% too narrow, by our tests."], "values": {"refractive_index_at_long_wavelengths": 1.93, "electronic_permittivity": 3.72, "refractive_index_at_589_nm": 1.98, "refractive_index_at_589_nm_by_polarisation": {"along b": 1.96, "perpendicular to the bc plane": 1.96, "along c": 2.02}, "birefringence_at_long_wavelengths": 0.055, "birefringence_at_589_nm": 0.06, "abbe_number": 28, "onset_of_direct_absorption_at_1_per_μm_eV": 4.99, "onset_above_band_gap_eV": 0.67, "onset_of_direct_absorption_at_10_per_μm_eV": 5.32, "direct_absorption_at_589_nm_per_μm": 0, "efficiency_of_an_ideal_solar_cell_0.5_μm_thick_by_direct_absorption_percent": 0.0}, "structure": {"cell": {"a": 7.492, "b": 12.45, "c": 5.795, "beta": 112.42}, "sites": [["Fr", "4e", 0, 0.1474, 0.25], ["Al", "4e", 0, 0.5022, 0.25], ["S", "8f", 0.1773, 0.4024, 0.091]], "relaxed_in": "r²SCAN+rVV10", "starting_structure": "a guess, made by putting other elements into another crystal's structure, with its cell estimated from like compounds, by learned potentials and a fit to DFT's volumes"}, "ground_state": {"method": "r²SCAN+rVV10", "program": "dft", "energy_above_hull_meV_per_atom": 0, "magnetic_order": "none"}, "notes_on_the_results": {"notes": ["Every transition is moved up by 0.52 eV, which makes the least direct gap 4.34 eV, as in HSE06. That is also its band gap, to within 0.02 eV.", "The transition across r²SCAN+rVV10's least direct gap, at Γ, is forbidden or nearly so: its Kane energy 2|p|²/m is under 0.01 eV. The first transition at that point whose mean Kane energy is 1 eV or more lies 0.61 eV higher.", "Direct absorption that is under 1 per μm, but can still matter in a thick piece, begins at the least direct gap of 4.34 eV.", "Some polarisation reaches 1 per μm at 4.95 eV, and at 5.13 eV all of them do, a spread of 0.17 eV. The first polarisation lies at 8° from a and the last at 40° from c, 81° apart.", "Up to 11 eV, the mean ε₂, smoothed by 0.1 eV, has a peak of 6.9 at 7.4 eV.", "The onsets share the error of HSE06's gap. In our tests on crystals other than halides to which it gave 4 to 6 eV, HSE06 missed 14 measured band gaps by 0.4 eV on average, nearly always too narrow, and 28 edges of absorption by as much, either way."]}, "run_times": {"this_property": ["HSE06 single point with band energies (8 atoms, 24 k-points, bands at 4 k-points): 12 s on 16 vCPUs (Intel Xeon).", "r²SCAN+rVV10 single point with independent-particle optics, 2 runs (8 atoms, 80 k-points): 25 s (1 k-point for the optics, 22 empty bands) and 3.7 min (44 empty bands, k·p interpolation between the k-points) on 4 vCPUs (Intel Xeon).", "Together these used 20 vCPU-minutes."]}}